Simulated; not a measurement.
{"formula": "PbTiO3", "space_group": "P4mm", "property": "point defect", "of": {"defect": "Nb on Ti's site"}, "method": {"name": "r²SCAN supercell at one k-point, searched from several starting structures in PBEsol, relaxed in VASP, given its energies by single points in our DFT code, corrected for its size, and set against HSE06's band edges, with VASP's changes of energy in a larger supercell of 125 atoms", "program": "VASP 6.6.1 for the supercells' structures, with our DFT code for their energies, our DFT code for the band edges and the permittivity, and pydefect 0.10.1 for the correction", "known_error": "Twenty donors' levels were 0.15 eV from measured ones on average, but the seven deeper than 0.1 eV were 0.4 off and the worst 1.4; formation energies were 0.5 eV off for Schottky and Frenkel pairs, nearly all in halides, and a like calculation of neutral oxygen vacancies was 0.8 eV off; those tests had no larger supercell. All those tests but the oxygen vacancies' had VASP's energies for the supercells, and not our DFT code's. The cells weren't relaxed again in our DFT code, which would usually change the energies only slightly."}, "notes": ["Charges from +1 to −1 were calculated, in a supercell of 60 atoms whose images lie 9.7 Å apart. There, at one mean-value k-point, away from Γ, VASP relaxed eight defect structures with PBEsol, and then, with r²SCAN, the best at each charge that the defect held. A relaxation stops, often at its first step in the second functional, once it is predicted to gain under 4 meV more in the first or 8 meV in the second, and that gain is counted. One that runs out of steps may have up to 50 meV left. The size correction (after Kumagai and Oba) uses a static permittivity of 17 to 52 by axis.", "Where Nb has a partly filled d or f shell, its levels are less sure, since r²SCAN misplaces such a shell.", "Only the nearest neighbours are listed, so longer bonds may be left out. In such a compound of Pb and Ti, HSE06's gap may be too wide as well as too narrow, and the levels' depths err with it. The edges' error also passes into the formation energies of charged states, and of those with a shallow or localised carrier.", "The remaining notes are on the crystal's structure and ground state.", "The gap in r²SCAN is typically 20 to 30% too narrow, by our tests."], "caution": "Some of these results are doubtful; see the notes after them.", "structure": {"cell": {"a": 3.842, "c": 4.486}, "sites": [["Pb", "1a", 0, 0, 0], ["Ti", "1b", 0.5, 0.5, 0.4515], ["O", "1b", 0.5, 0.5, 0.8397], ["O", "2c", 0.5, 0, 0.3486]], "relaxed_in": "r²SCAN", "starting_structure": "a measured one from the Crystallography Open Database"}, "values": {"host_band_gap_eV": 3.06, "stable_charges": [1, 0], "further_charges_may_be_stable": true, "transition_levels": [{"charges": "+1/0", "above_valence_band_eV": 2.93, "below_conduction_band_eV": 0.13}], "formation_energy_with_fermi_level_at_valence_band_top_eV": {"+1": -1.79, "0": 1.14}, "formation_energy_with_fermi_level_in_mid_gap_eV": -0.26, "growth_for_these_energies": {"favours_the_defect": "most", "chemical_potentials_from_elements_at_0_K_eV": {"Nb": -3.68, "Ti": -4.63}, "in_equilibrium_with": ["elemental Pb", "solid PbTi₃O₇ from the Materials Project", "solid Pb₁₄Nb₁₀O₃₉ from the Materials Project"]}, "unpaired_electrons": {"+1": 0, "0": 1}}, "ground_state": {"method": "r²SCAN", "program": "our DFT code", "energy_above_hull_meV_per_atom": 0, "magnetic_order": "none"}, "notes_on_the_results": {"notes": ["Aligned by the mean electrostatic potential, HSE06's valence-band top lies 0.37 eV below r²SCAN's, and its conduction-band bottom 0.55 eV above r²SCAN's, whose gap is 2.14 eV with the supercell's settings. These values leave out spin–orbit coupling, which narrows the ground state's gap by 0.02 eV. Unless it is said below, a deep level stays put while those edges move, so its depth changes by that edge's shift.", "The formation energies and levels are from single points in our DFT code with r²SCAN, at the same k-point, on the structures that VASP relaxed: the perfect cell's and the defect's at a charge of +1, and also as the trapped electron distorts it. The elements' energies are our DFT code's too, as the chemical potentials are. The structures, the spins, the orbitals that decide which states count and the changes in the larger supercell are VASP's. So are r²SCAN's own gap and band edges above.", "With r²SCAN, VASP also relaxed the states that are stable or nearly so in a larger supercell, of 125 atoms whose images lie 12.4 Å apart, and corrected them likewise. That changed their energies by 0.00 eV at +1 and −0.18 eV at 0 with the electron trapped. The results include those changes, while the structures and any other state's energy are the first cell's. Counting from the valence-band top, the first cell alone gave (+1/0) shallow, about 0.011 eV from the conduction-band bottom by a hydrogen-like model. A still larger cell might move (+1/0) by up to as much again, either way.", "At the level (+1/0) the electron is localised on a single Nb (one with 6 O neighbours), though it is at the point of spreading. Its energy is taken from the orbital that it fills, in the distorted cell with that orbital empty, since r²SCAN would spread it out, and moves with the conduction-band bottom from r²SCAN to HSE06. It isn't known whether the defect can turn negative, since no starting structure put a second electron into the first one's distortion.", "At a charge of +1, it has 5 O at 1.83 to 1.99 Å, where Ti had 5 O at 1.74 to 1.98 Å. At a charge of 0 the defect has the localised electron. 59% of its orbital is on one Nb. The Nb's 6 bonds to O, of 1.83 to 2.58 Å, change by between −0.01 and +0.10 Å.", "These further numbers aren't settled. The distortion that traps the electron costs 1.12 eV, so that its light would peak at 1.81 eV.", "O₂ is taken as no richer than at 1000 K and 1 bar, and all else is at 0 K. With the Fermi level less than 1.79 eV above the valence-band top its energy is below zero, so it would form until it had pushed the Fermi level back.", "The remaining notes are on the crystal's structure and ground state.", "Its cell's c ends 8% longer than in the measured structure from which it began, which is beyond the usual error."]}, "run_times": {"this_property": ["Our DFT code, r²SCAN single point, 5 runs: from 3 s (5 atoms, 150 k-points) to 47 s (60 atoms, 1 k-point) on 4 vCPUs, summing to 1.7 min.", "Our DFT code, HSE06 single point with band energies (5 atoms, 180 k-points, bands at 2 k-points): 19 s on 16 vCPUs (AMD EPYC).", "Our DFT code, r²SCAN single point with band energies, 2 runs (5 atoms, 256 k-points): 7 s (bands at 4 k-points) and 8 s (bands at 22 k-points) on 4 vCPUs (Intel Xeon).", "Our DFT code, r²SCAN DFPT Γ-point phonons, permittivity and Born charges with their ground state (5 atoms, 150 k-points, further k-points of its own for the field's response): 19 s on 4 vCPUs (Intel Xeon 6975P-C).", "pydefect, finite-size charge corrections, 18 runs: 1 to 3 s each on 4 vCPUs, summing to 39 s.", "Its runs, timed or not, include those on the perfect crystal, and any on an element, but not those behind its hull of competing phases."]}}